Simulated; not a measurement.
{"formula": "RaNpS3", "space_group": "Pnma", "property": "relaxed structure and formation energy", "method": {"name": "r²SCAN+rVV10", "program": "dft", "known_error": "On compounds of Pa to Cm in our tests, with or without rVV10, it missed over 50 measured formation enthalpies by 0.07 to 0.08 eV per atom and 147 volumes by 2.2% on average."}, "notes": ["DFT took every step of the relaxation. No distortion of lower symmetry was looked for, except any that an order of spins or orbitals brings, so the crystal may be unstable against one.", "The values with spin–orbit coupling rest on a further run, with no atom moved and the spins started along c. All the others leave it out. With Pa to Cm we haven't tested the coupling's effect on the formation energy against measurement, and it can differ much between functionals and between programs.", "The hull is built from a list of measured and predicted phases of these elements, in the same method. Most of those were relaxed by a learned potential and then loosely by DFT, which in a few left the potential's cell as it was.", "In our tests the cohesive energies of Th to Cm missed by up to 1 eV per atom.", "A label such as S1 counts that element's sites, in the structure's order.", "The formation energy is relative to bcc Ra, α-Np and orthorhombic S₈.", "Our list of phases has no other structure of this formula, so none was compared.", "Nearly all the compounds of Ra from which the hull is built are copies of like elements' compounds, so a missing competing phase is likelier than usual.", "A partly filled 5f shell has several states in r²SCAN, and a calculation can end in one that is up to 0.1 eV per atom above the lowest, with another gap and another ranking of the magnetic orders.", "The moments on neptunium are the spins alone, without the orbital moment, which opposes the spin and is usually as large or larger. The real moments on neptunium, and their order, may be quite different, or they may vanish.", "Radium and neptunium have no stable isotopes, so this crystal is radioactive.", "With spin–orbit coupling a gap in r²SCAN+rVV10 is usually too narrow, so it needn't be nearer the real one than the gap without.", "r²SCAN+rVV10 can choose the wrong magnetic order, or give one to a crystal that really has none."], "caution": "Some of these results are doubtful; see the notes after them.", "values": {"formation_energy_eV_per_atom": -2.126, "energy_above_hull_meV_per_atom": 0, "cohesive_energy_eV_per_atom": 5.29, "band_gap_eV": 0.76, "gap_is_direct": true, "least_direct_gap_eV": 0.76, "density_g_per_cm3": 6.52, "volume_Å3_per_atom": 28.49, "magnetic_order": "ferromagnetic", "kind_of_order_is_decided_in_this_method": false, "net_moment_μB_per_formula_unit": 3.0, "formation_energy_with_spin_orbit_eV_per_atom": -2.12, "band_gap_with_spin_orbit_eV": 0.61, "dimensions_of_bonding": 3, "is_polar": false, "nearest_neighbours_Å": {"Np–S": 2.66, "Ra–S": 3.26}, "neighbours": {"Ra": "10 S (8 at 3.26 to 3.64 and 2 at 4.13 to 4.14 Å) [2 more S at 4.44 Å]", "Np": "6 S (2 at 2.66 and 4 at 2.67 Å) [NpS₆ octahedron]", "S1": "2 Np at 2.66 Å (158° apart) and 4 Ra (2 at 3.26 to 3.37 and 2 at 4.13 to 4.14 Å)", "S2": "2 Np at 2.67 Å (156° apart) and 3 Ra (1 at 3.27, 1 at 3.54 and 1 at 3.64 Å)"}, "lowest_mixture_of_other_formulas": [{"formula": "RaNp2S5", "space_group": "P2_1/c", "share_of_atoms": 0.8, "formation_energy_eV_per_atom": -2.018, "structure_is_by_analogy": true}, {"formula": "RaS", "space_group": "Fm-3m", "share_of_atoms": 0.2, "formation_energy_eV_per_atom": -2.289, "structure_is_by_analogy": true}], "energy_above_that_mixture_meV_per_atom": -54}, "structure": {"cell": {"a": 7.413, "b": 10.441, "c": 7.36}, "sites": [["Ra", "4c", 0.0417, 0.25, 0.4909], ["Np", "4a", 0, 0, 0], ["S", "4c", 0.4897, 0.25, 0.5697], ["S", "8d", 0.2119, 0.5369, 0.7121]], "relaxed_in": "r²SCAN+rVV10", "before_relaxation": {"source": "a guess, made by putting other elements into another crystal's structure, with its cell estimated from like compounds, by learned potentials and a fit to DFT's volumes", "space_group": "Pnma", "cell": {"a": 7.484, "b": 10.497, "c": 7.378}, "sites": [["Ra", "4c", 0.0591, 0.25, 0.4835], ["Np", "4a", 0, 0, 0], ["S", "4c", 0.4769, 0.25, 0.5872], ["S", "8d", 0.2056, 0.5458, 0.7042]]}}, "notes_on_the_results": {"notes": ["Through its 10 S, Ra shares faces with 2 Ra and 4 Np, edges with 4 Ra and 4 Np, and corners with 8 Ra. Through its 6 S, Np shares faces with 4 Ra, edges with 4 Ra, and corners with 6 Np (Np–S–Np 156 to 158°).", "The relaxed crystal is itself among the listed phases, one built by analogy with a form of BaUS₃.", "The magnetic order is undecided, since the lowest states are too close to rank with confidence.", "The gap depends on the order: in r²SCAN+rVV10 and on the same k-points, another state, with opposed spins and no net moment, has a gap that is 0.16 eV wider.", "The band gap is direct, at Γ. Both edges of the gap belong to the majority spin. r²SCAN puts the filled 5f levels of neptunium too high and the empty ones too low, so the real gap may be much wider than r²SCAN's.", "Spin–orbit coupling changes the gap by at most a third, and on average narrows the direct gaps by under a third of the least one, so the bands are taken not to be inverted by it."]}, "run_times": {"relaxation_and_ground_state": ["r²SCAN+rVV10 single point, 25 runs (spin-polarised): from 71 s (20 atoms, 24 k-points, light settings) to 15 min (40 atoms, 32 k-points) on 16 vCPUs (Intel Xeon), summing to 1.9 h.", "r²SCAN+rVV10 single point (20 atoms, 24 k-points, light settings): 8.2 min on 4 vCPUs (Intel Xeon).", "r²SCAN+rVV10 relaxation (20 atoms, 36 k-points, spin-polarised, 6 steps): 6.4 min on 16 vCPUs (Intel Xeon).", "r²SCAN+rVV10 single point with band energies, 3 runs (20 atoms, spin-polarised): from 3.7 min (64 k-points, bands at 72 k-points) to 5.7 min (24 k-points, bands at 18 k-points) on 16 vCPUs (Intel Xeon), summing to 14 min.", "r²SCAN+rVV10+SOC single point with band energies, 2 runs (20 atoms, 24 k-points): 19 min (bands at 18 k-points) and 63 min (with a search for the band edges over many further k-points) on 16 vCPUs (Intel Xeon).", "Together these used 58 vCPU-hours."]}}